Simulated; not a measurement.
{"formula": "Ca2Ta2O7", "space_group": "C2/m", "property": "point defect", "of": {"defect": "O vacancy", "site": ["O", "4i", 0.4345, 0, 0.707]}, "method": {"name": "r²SCAN supercell at one k-point, searched from several starting structures in PBEsol, corrected for its size, and set against HSE06's band edges", "program": "VASP 6.6.1, with our DFT code for the band edges and the permittivity, and pydefect 0.10.1 for the correction", "known_error": "Seven anion vacancies' levels were 0.6 eV from measured ones on average; formation energies were 0.5 eV off for Schottky and Frenkel pairs, nearly all in halides, and a like calculation of neutral oxygen vacancies was 0.8 eV off."}, "notes": ["The remaining notes are on the crystal's structure and ground state.", "In a wide-gap oxide of Ti, V, Nb, Ta, Mo or W, the gap in r²SCAN is typically 0 to 15% below the measured edge of absorption, by our tests."], "caution": "Some of these results are doubtful; see the notes after them.", "values": {"host_band_gap_eV": 6.25, "stable_charges": [2, 1, 0, -1, -2], "transition_levels": [{"charges": "+2/+1", "above_valence_band_eV": 2.98, "below_conduction_band_eV": 3.27}, {"charges": "+1/0", "above_valence_band_eV": 3.79, "below_conduction_band_eV": 2.46}, {"charges": "0/-1", "above_valence_band_eV": 5.44, "below_conduction_band_eV": 0.81}, {"charges": "-1/-2", "above_valence_band_eV": 6.07, "below_conduction_band_eV": 0.18}], "formation_energy_with_fermi_level_at_valence_band_top_eV": {"+2": -4.99, "+1": -2.0, "0": 1.78, "-1": 7.22, "-2": 13.29}, "formation_energy_with_fermi_level_in_mid_gap_eV": 1.12, "growth_for_these_energies": {"favours_the_defect": "most", "chemical_potentials_from_elements_at_0_K_eV": {"O": -4.54}, "in_equilibrium_with": ["the phases into which the crystal would decompose, in its place", "elemental Ta", "solid Ca₅Ta₄O₁₅ (structure by analogy)", "solid CaTa₂O₆ from the Materials Project"]}, "opposite_growth": {"chemical_potentials_from_elements_at_0_K_eV": {"O": -1.1}, "in_equilibrium_with": ["the phases into which the crystal would decompose, in its place", "O₂ gas at 1000 K and 1 bar"], "adds_to_formation_energy_eV": 3.44}, "unpaired_electrons": {"+2": 0, "+1": 1, "0": 0, "-1": 1, "-2": 0}, "capture_of_a_carrier": {"charge_before": 2, "captures": "electron", "zero_phonon_line_eV": 3.27, "relaxation_energy_eV": 1.84, "mean_phonon_energy_meV": 33, "huang_rhys_factor": 56.0, "classical_barrier_to_nonradiative_capture_eV": 0.28, "emission_peak_if_radiative_eV": 1.43, "emission_width_at_300_K_eV": 0.77}}, "structure": {"cell": {"a": 6.709, "b": 9.698, "c": 5.514, "beta": 100.68}, "sites": [["Ca", "4g", 0, 0.3122, 0], ["Ta", "4i", 0.255, 0, 0.3906], ["O", "2c", 0, 0, 0.5], ["O", "4i", 0.4345, 0, 0.707], ["O", "8j", 0.2265, 0.1588, 0.2055]], "relaxed_in": "r²SCAN", "starting_structure": "a calculated one from the Alexandria database"}, "ground_state": {"method": "r²SCAN", "program": "our DFT code", "energy_above_hull_meV_per_atom": 58, "magnetic_order": "none"}, "notes_on_the_results": {"notes": ["Charges from +2 to −2 were calculated, in a supercell of 66 atoms whose images lie 9.7 Å apart. There, at one mean-value k-point, away from Γ, VASP relaxed 14 defect structures with PBEsol, and then, with r²SCAN, the best at each charge that the defect held. A relaxation stops, often at its first step in the second functional, once it is predicted to gain under 4 meV more in the first or 8 meV in the second, and that gain is counted. One that runs out of steps may have up to 50 meV left. The size correction (after Kumagai and Oba) uses a static permittivity of 6.7 to 14.2 by axis. Of three sites it is on the one that is lowest at a charge of +2, by 0.22 and 0.31 eV in PBEsol. Its other charges were started only there, and on another site its levels may differ.", "Aligned by the mean electrostatic potential, HSE06's valence-band top lies 0.72 eV below r²SCAN's, and its conduction-band bottom 0.41 eV above r²SCAN's, whose gap is 5.12 eV with the supercell's settings. These values leave out spin–orbit coupling, which narrows the ground state's gap by 0.05 eV. Unless it is said below, a deep level stays put while those edges move, so its depth changes by that edge's shift.", "At a charge of +2, one O atom nearby moves 1.1 Å, to lie between two empty sites, and then has 2 Ta at 1.92 Å. At a charge of +1, with one unpaired electron and 65% of the atoms' spin on one Ta, its 2 nearest Ta (at first 1.93 to 2.25 Å away) move about 0.1 Å outwards. At a charge of 0, its 2 nearest Ta (at first 1.93 to 2.25 Å away) move about 0.05 Å inwards. At a charge of −1, with one unpaired electron and 62% of the atoms' spin on one Ta, its 2 nearest Ta (at first 1.93 to 2.25 Å away) move about 0.15 Å inwards. At a charge of −2, its 2 nearest Ta (at first 1.93 to 2.25 Å away) move about 0.2 Å inwards.", "These energies put the crystal 49 meV per atom above its competing phases of other formulas, so it is taken as level with them, which narrows the chemical potentials' range or fixes them.", "At a charge of +2 the defect can capture an electron from the conduction-band bottom, which frees 3.27 eV. The atoms then move, by 7.1 amu^½ Å in mass-weighted distance, and give 1.84 eV to phonons, so the emission peaks at 1.43 eV. Of that relaxation, 0.39 eV is the correction for the cell's size, mostly for the ions' polarisation beyond it. The motion and its forces are only those within the cell. By the forces that set off that motion, the phonons' mean energy is 33 meV, and so the Huang–Rhys factor is 56. That makes the band 0.58 eV wide at half its height in the cold, and 0.77 eV at 300 K. The two states' parabolas cross 0.28 eV up, which is the classical barrier to capture without light. Any error in HSE06's gap passes into these energies. Stiff modes rule the phonons' mean energy, so the Huang–Rhys factor is a lower bound. The electron is taken from its band's edge, though by this method it first traps itself in this crystal, by 0.74 eV, which would lower the zero-phonon line by as much. In our tests in GaN, this method's emission peaks were 0.15 to 0.9 eV too low.", "That near the conduction-band bottom, and at so high a charge, (−1/−2) may not lie in the gap at all, given the error of the correction for the cell's size.", "O₂ is taken as no richer than at 1000 K and 1 bar, and all else is at 0 K. With the Fermi level less than 2.49 eV above the valence-band top its energy is below zero, so it would form until it had pushed the Fermi level back.", "The level (−1/−2) lies inside r²SCAN's own conduction band, and would leave the gap if it moved with that edge to HSE06's. By this method, the last electron at a charge of −1 and −2 is bound hardly more deeply, if at all, than one that traps itself in the perfect crystal, which gains 0.74 eV with its self-interaction avoided. So it may belong or pass to the host, and those charges may not be stable. Only the nearest neighbours are listed, so longer bonds may be left out. In such a compound of Ta, HSE06's gap may be too wide as well as too narrow, and the levels' depths err with it. The edges' error also passes into the formation energies of charged states, and of those with a shallow or localised carrier.", "The remaining notes are on the crystal's structure and ground state.", "The crystal lies 58 meV per atom above another structure of this formula, one built by analogy with a form of Ca₂Nb₂O₇, in space group P2_1.", "Another structure of this formula, a measured one (COD 1001177) in space group Fd-3m, lies 42 meV per atom below the crystal."]}, "run_times": {"this_property": ["Our DFT code, r²SCAN single point (11 atoms, 60 k-points): 6 s on 4 vCPUs (AMD EPYC).", "Our DFT code, HSE06 single point with band energies (11 atoms, 30 k-points, bands at 7 k-points): 57 s on 16 vCPUs (AMD EPYC).", "Our DFT code, r²SCAN single point with band energies (11 atoms, 135 k-points, bands at 4 k-points): 7 s on 4 vCPUs (AMD EPYC).", "Our DFT code, r²SCAN DFPT Γ-point phonons, permittivity and Born charges with their ground state (11 atoms, 60 k-points, further k-points of its own for the field's response): 20 s on 16 vCPUs (AMD EPYC).", "pydefect, finite-size charge corrections, 17 runs: 2 to 3 s each on 4 vCPUs (AMD EPYC), summing to 39 s.", "Its runs, timed or not, include those on the perfect crystal, and any on an element, but not those behind its hull of competing phases."]}}